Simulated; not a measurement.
{"formula": "Y4SiSb2", "space_group": "I-42d", "property": "relaxed structure and formation energy", "method": {"name": "r²SCAN+rVV10", "program": "dft", "known_error": "On compounds with a large volume per atom in our tests, it missed measured formation enthalpies by 0.06 eV per atom and volumes by 1.7% on average. Its competing phases and elements may have used any of our builds. Put on one zero, their energies agreed within 0.13 meV per atom in nine of ten, but about one magnetic run in fifty ended in another state."}, "notes": ["A learned potential took the relaxation's first steps, and DFT finished it. No distortion of lower symmetry was looked for, except any that an order of spins or orbitals brings, so the crystal may be unstable against one.", "The values with spin–orbit coupling rest on a further run, with no atom moved and the spins started along c. All the others leave it out.", "The hull is built from a list of measured and predicted phases of these elements, in the same method. Most of those were relaxed by a learned potential and then loosely by DFT, which in a few left the potential's cell as it was.", "In our tests the cohesive energies of 22 transition metals missed by 0.4 eV per atom on average, and a compound carries its elements' errors in proportion.", "The states at the Fermi level are averaged over about 0.1 eV.", "Our list of phases has no other structure of this formula, so none was compared."], "caution": "Some of these results are doubtful; see the notes after them.", "structure": {"cell": {"a": 8.963, "c": 9.242}, "sites": [["Y", "16e", 0.0695, 0.1909, 0.2966], ["Si", "4a", 0, 0, 0], ["Sb", "8d", 0.3847, 0.25, 0.125]], "relaxed_in": "r²SCAN+rVV10", "before_relaxation": {"source": "a guess, made by putting other elements into a known structure and scaling its cell", "space_group": "I-42d", "cell": {"a": 9.027, "c": 9.039}, "sites": [["Y", "16e", 0.0688, 0.1795, 0.304], ["Si", "4a", 0, 0, 0], ["Sb", "8d", 0.3755, 0.25, 0.125]]}}, "values": {"formation_energy_eV_per_atom": -1.085, "energy_above_hull_meV_per_atom": 44, "cohesive_energy_eV_per_atom": 5.05, "band_gap_eV": 0.0, "states_at_fermi_level_per_eV_per_atom": 0.54, "unenhanced_sommerfeld_coefficient_mJ_per_K2_per_mol_of_atoms": 1.28, "density_g_per_cm3": 5.61, "volume_Å3_per_atom": 26.52, "magnetic_order": "ferromagnetic", "kind_of_order_is_decided_in_this_method": true, "net_moment_μB_per_formula_unit": 1.83, "formation_energy_with_spin_orbit_eV_per_atom": -1.086, "band_gap_with_spin_orbit_eV": 0.0, "states_at_fermi_level_with_spin_orbit_per_eV_per_atom": 0.54, "dimensions_of_bonding": 3, "is_polar": false, "nearest_neighbours_Å": {"Y–Si": 2.87, "Y–Sb": 3.03}, "neighbours": {"Y": "2 Si at 2.87 and 3.29 Å, 4 Sb at 3.03 to 3.28 Å and 3 Y (1 at 3.34, 1 at 3.55 and 1 at 3.64 Å)", "Si": "8 Y (4 at 2.87 and 4 at 3.29 Å)", "Sb": "8 Y at 3.03 to 3.28 Å"}, "lowest_mixture_of_other_formulas": [{"formula": "Y5Si2Sb2", "space_group": "Cmce", "share_of_atoms": 0.429, "formation_energy_eV_per_atom": -1.093, "structure_is_from": "the Materials Project"}, {"formula": "Y5SiSb2", "space_group": "Pnma", "share_of_atoms": 0.381, "formation_energy_eV_per_atom": -1.032, "structure_is_by_analogy": true}, {"formula": "YSb", "space_group": "Fm-3m", "share_of_atoms": 0.191, "formation_energy_eV_per_atom": -1.405, "structure_is_from": "the Materials Project"}], "energy_above_that_mixture_meV_per_atom": 44}, "notes_on_the_results": {"notes": ["The formation energy is relative to hcp Y (ferromagnetic in r²SCAN+rVV10, unlike the real metal; the moments lower that metal by about 40 meV per Y atom), diamond Si and rhombohedral Sb.", "DFT often gives a metal weak moments that the real one lacks, so this one's may not be real."]}, "run_times": {"relaxation_and_ground_state": ["The learned potential PET-MAD, first guess at the structure, which DFT may not use (14 atoms): 13 s on 4 vCPUs (AMD EPYC).", "r²SCAN+rVV10 single point, 2 runs (14 atoms): 18 s (5×5×5 k-mesh, light settings) and 20 s (3×3×3 k-mesh, spin-polarised) on 4 vCPUs (AMD EPYC).", "r²SCAN+rVV10 single point, 12 runs: from 10 s (14 atoms, 108 k-points, spin-polarised, light settings) to 73 s (14 atoms, 5×5×5 k-mesh, spin-polarised, light settings) on 16 vCPUs (AMD EPYC), summing to 6.9 min.", "r²SCAN+rVV10 relaxation, 2 runs (14 atoms, 5×5×5 k-mesh, 4 steps): 10 s and 27 s (spin-polarised) on 16 vCPUs (AMD EPYC).", "r²SCAN+rVV10 single point with band energies, 3 runs (14 atoms, 256 k-points, spin-polarised): from 27 s (bands at 3 k-points) to 44 s (bands at 66 k-points) on 16 vCPUs (AMD EPYC), summing to 1.7 min.", "r²SCAN+rVV10 single point with density of states (14 atoms, 4×4×4 k-mesh, 8×8×8 k-mesh for the density of states, spin-polarised): 22 s on 16 vCPUs (AMD EPYC).", "r²SCAN+rVV10+SOC single point with density of states (14 atoms, 4×4×4 k-mesh, 8×8×8 k-mesh for the density of states): 64 s on 16 vCPUs (AMD EPYC).", "Together these used 2.9 vCPU-hours."]}}